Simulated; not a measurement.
{"formula": "Cu2CdSn3S8", "space_group": "R-3m", "property": "spin–orbit splittings at the band edges", "method": {"name": "r²SCAN with spin–orbit coupling", "program": "dft", "known_error": "In our tests on 11 semiconductors with no atom heavier than tellurium, r²SCAN's split-off energies were typically 5% under the measured ones (in Carrier and Wei, arXiv:cond-mat/0403409), while its gaps are usually too narrow, and its spin splittings have had only one test against measurement (Sakano et al., arXiv:1205.3005)."}, "notes": ["The bands, and so the gap, were made self-consistent with spin–orbit coupling, with no atom moved.", "The crystal has an inversion, which with time reversal keeps every level twofold, so no band's spins are split.", "Coordinates of k are in the reciprocal axes of the conventional cell.", "The remaining notes are on the crystal's structure and ground state.", "r²SCAN puts Cu's and Ag's filled d levels too high, so such a compound's gap is typically 0.6 to 1.1 eV too narrow, and can close."], "values": {"r²SCAN_gap_without_the_coupling_eV": 0.86, "r²SCAN_gap_with_the_coupling_eV": 0.86, "valence_top_at": "near k = (0.33, 0, 0.96)", "conduction_bottom_at": "Γ", "valence_spin_splitting_meV": 0, "valence_spin_splitting_coefficient_α_eV_Å": 0, "conduction_spin_splitting_meV": 0, "conduction_spin_splitting_coefficient_α_eV_Å": 0}, "structure": {"cell": {"a": 7.419, "c": 19.313}, "sites": [["Cu", "6c", 0, 0, 0.422], ["Cd", "3a", 0, 0, 0], ["Sn", "9d", 0.5, 0, 0.5], ["S", "6c", 0, 0, 0.2425], ["S", "18h", 0.1611, 0.8389, 0.0898]], "relaxed_in": "r²SCAN", "starting_structure": "a calculated one from the Alexandria database"}, "ground_state": {"method": "r²SCAN", "program": "dft", "energy_above_hull_meV_per_atom": 0, "magnetic_order": "none"}, "notes_on_the_results": {"notes": ["Without the coupling, neither edge is a threefold level that lies clear of the other bands, so no split-off energy is given."]}, "run_times": {"this_property": ["r²SCAN+SOC single point with band energies (14 atoms, 4×4×4 k-mesh, with a search for the band edges over many further k-points): 9 s on 16 vCPUs (Intel Xeon)."]}}